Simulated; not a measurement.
{"formula": "Ru2Ge3", "space_group": "P-4c2", "property": "relaxed structure and ground state", "method": {"name": "r²SCAN+rVV10", "program": "dft", "in_general": "The crystal is relaxed with density functional theory in a plane-wave PAW code, using r²SCAN+rVV10, with spin. That is r²SCAN, a meta-GGA functional, with the nonlocal rVV10 term for dispersion forces. DFT starts from a learned potential's guess (PET-MAD or PET-OMat) where that lies near the starting structure, and from the starting structure too where the guess goes far. A few collinear magnetic orders are tried wherever a moment survives, and the relaxation keeps the starting symmetry unless such an order lowers it. All this is at 0 K, for perfectly ordered crystals, without zero-point energy, spin–orbit coupling or a Hubbard U."}, "values": {"volume_Å3_per_atom": 15.13, "density_g_per_cm3": 9.22, "formation_energy_eV_per_atom": -0.339, "cohesive_energy_eV_per_atom": 5.45, "band_gap_eV": 0.45, "least_direct_gap_eV": 0.45, "magnetic_order": "none"}, "structure": {"cell": {"a": 5.721, "c": 9.244}, "sites": [["Ru", "2a", 0, 0, 0.25], ["Ru", "2d", 0.5, 0.5, 0], ["Ru", "4i", 0, 0.5, 0.1238], ["Ge", "4e", 0.327, 0.327, 0.25], ["Ge", "8j", 0.151, 0.2827, 0.9143]], "relaxed_in": "r²SCAN+rVV10", "starting_structure": "a calculated one from the Materials Project", "before_relaxation": {"space_group": "P-4c2", "cell": {"a": 5.739, "c": 9.28}, "sites": [["Ru", "2a", 0, 0, 0.25], ["Ru", "2d", 0.5, 0.5, 0], ["Ru", "4i", 0, 0.5, 0.1235], ["Ge", "4e", 0.3267, 0.3267, 0.25], ["Ge", "8j", 0.1515, 0.2824, 0.9144]]}}, "notes_on_the_results": {"notes": ["Relaxed Ru₂Ge₃: space group P-4c2, 20 atoms in the primitive cell, 15.13 Å³ per atom, 9.22 g/cm³", "Neighbours: Ru1 has 6 Ge (4 at 2.38 and 2 at 2.65 Å) and 4 Ru at 3.09 Å. Ru2 has 8 Ge (4 at 2.48 and 4 at 2.70 Å) and 4 Ru at 3.08 Å. Ru3 has 8 Ge (6 at 2.42 to 2.59 and 2 at 3.08 Å) and 4 Ru (2 at 3.08 and 2 at 3.09 Å). Ge1 has 5 Ru (2 at 2.42, 1 at 2.65 and 2 at 2.70 Å) and 3 Ge (1 at 2.80 and 2 at 2.88 Å). Ge2 has 5 Ru (4 at 2.38 to 2.59 and 1 at 3.08 Å) and 4 Ge (1 at 2.88, 1 at 3.03 and 2 at 3.04 Å).", "Formation energy: −0.339 eV per atom, from hcp Ru (space group P6_3/mmc) and Ge (space group Fd-3m).", "Magnetism: no moments survive from a start with parallel spins.", "Band gap (r²SCAN+rVV10): 0.45 eV, direct, at Γ."]}, "run_times": {"this_calculation": ["r²SCAN+rVV10 single point, 2 runs (20 atoms): 23 s (128 k-points) and 29 s (36 k-points, spin-polarised) on 4 vCPUs (AMD EPYC).", "r²SCAN+rVV10 relaxation (20 atoms, 75 k-points, 5 steps): 29 s on 16 vCPUs (Intel Xeon).", "r²SCAN+rVV10 single point with band energies (20 atoms, 72 k-points, bands at 63 k-points): 31 s on 16 vCPUs (Intel Xeon).", "r²SCAN+rVV10 single point with band energies, 2 runs (20 atoms, 72 k-points): 16 s (bands at 5 k-points) and 20 s (bands at 12 k-points) on 4 vCPUs (AMD EPYC).", "Together these used 22 vCPU-minutes."]}}